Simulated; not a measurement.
{"formula": "Sr3Th2PuN6", "space_group": "C2/m", "property": "effective masses", "method": {"name": "r²SCAN without spin–orbit coupling or phonons, as the bare bands' conductivity masses, averaged over each edge's carriers at 300 K", "program": "The DFT code and BoltzTraP2 26.3.1", "known_error": "We have no test on magnets or on f bands, whose masses depend strongly on the functional."}, "notes": ["A carrier's mass is the harmonic mean over directions.", "The distance to the next band is the least at one k-point, among the states within 0.1 eV of the edge.", "A density-of-states mass is that of one band with both spins which would hold as many carriers.", "The moments are held in their order, which a real crystal may have lost at 300 K. Another order, even of nearly the same energy, can halve or double a heavy mass.", "In reality an actinide's 5f bands are much changed by spin–orbit coupling and by correlation, which are left out, so the figures for any edge that is made of them are only a rough guide.", "Coordinates of k are in the reciprocal axes of the conventional cell.", "The remaining notes are on the crystal's structure and ground state.", "A partly filled 5f shell has several states in r²SCAN, and a calculation can end in one that is up to 0.1 eV per atom above the lowest, with another gap and another ranking of the magnetic orders.", "r²SCAN puts the filled 5f levels of plutonium too high and the empty ones too low, so the real gap may be much wider than r²SCAN's.", "r²SCAN can choose the wrong magnetic order, or give one to a crystal that really has none."], "caution": "Some of these results are doubtful; see the notes after them.", "values": {"electron_mass_mₑ": 1.8, "electron_masses_by_direction_mₑ": {"along a": 1.1, "along b": 2.1, "normal to the ab plane": 3.3}, "electron_density_of_states_mass_mₑ": 1.9, "effective_density_of_conduction_states_at_300_K_per_cm3": 6.7e+19, "conduction_bottom_at": "near k = (0.49, 0, −0.26)", "distance_to_the_next_conduction_band_of_its_spin_eV": 0.1, "distance_to_the_conduction_bottom_of_the_other_spin_eV": 0.16, "hole_mass_mₑ": 0.87, "hole_masses_by_direction_mₑ": {"at 4° from a": 0.45, "along b": 1.2, "at 4° from the normal to the ab plane": 2.4}, "hole_density_of_states_mass_mₑ": 1.3, "effective_density_of_valence_states_at_300_K_per_cm3": 3.5e+19, "valence_top_at": "zone-boundary point k = (0.5, 0.5, −0.5)", "distance_to_the_next_valence_band_of_its_spin_eV": 0.08, "distance_to_the_valence_top_of_the_other_spin_eV": 0.56}, "structure": {"cell": {"a": 6.37, "b": 11.036, "c": 6.416, "beta": 109.38}, "sites": [["Sr", "2a", 0, 0, 0], ["Sr", "4g", 0, 0.3361, 0], ["Th", "4h", 0, 0.1659, 0.5], ["Pu", "2d", 0, 0.5, 0.5], ["N", "4i", 0.2409, 0, 0.7113], ["N", "8j", 0.2303, 0.3383, 0.707]], "relaxed_in": "r²SCAN", "starting_structure": "a calculated one from the Alexandria database"}, "ground_state": {"method": "r²SCAN", "program": "dft", "energy_above_hull_meV_per_atom": 18, "magnetic_order": "ferromagnetic", "kind_of_order_is_decided_in_this_method": false}, "notes_on_the_results": {"notes": ["HSE06 puts the conduction bottom at zone-boundary point k = (0.5, 0.5, −0.5), so the electrons' masses may differ from these.", "The gap of these bands, 0.67 eV, is well under HSE06's, 1.43, so their edges may be other states than the real ones, or have other shapes.", "The remaining notes are on the crystal's structure and ground state.", "The ground state's moments on plutonium are the spins alone, without the orbital moments that spin–orbit coupling brings. The real moments on plutonium, and their order, may be quite different, or they may vanish.", "The magnetic order is undecided, since the lowest states are too close to rank with confidence.", "The gap depends on the order: in r²SCAN and on the same k-points, another state, with opposed spins and no net moment, has a gap that is 0.27 eV wider."]}, "run_times": {"this_property": ["r²SCAN single point with band energies, 6 runs (12 atoms, 192 k-points, spin-polarised): from 66 s (bands at 88 k-points) to 2.0 min (bands at 320 k-points) on 16 vCPUs (Intel Xeon), summing to 8.8 min.", "BoltzTraP2, band interpolation and Boltzmann transport (12 atoms, 9 bands, 593 irreducible k-points): 7 s on 4 vCPUs (AMD EPYC).", "Together these used 2.3 vCPU-hours."]}}